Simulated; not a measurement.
{"formula": "AgScS2", "space_group": "R-3m", "property": "spin–orbit splittings at the band edges", "method": {"name": "r²SCAN with spin–orbit coupling", "program": "dft", "known_error": "In our tests on 11 semiconductors with no atom heavier than tellurium, r²SCAN's split-off energies were typically 5% under the measured ones (in Carrier and Wei, arXiv:cond-mat/0403409), while its gaps are usually too narrow, and its spin splittings have had only one test against measurement (Sakano et al., arXiv:1205.3005)."}, "notes": ["The bands, and so the gap, were made self-consistent with spin–orbit coupling, with no atom moved.", "The crystal has an inversion, which with time reversal keeps every level twofold, so no band's spins are split.", "Coordinates of k are in the reciprocal axes of the conventional cell.", "The remaining notes are on the crystal's structure and ground state.", "r²SCAN puts Cu's and Ag's filled d levels too high, so such a compound's gap is typically 0.6 to 1.1 eV too narrow, and can close."], "caution": "The crystal's structure or ground state is in some doubt; see the notes after the results.", "values": {"r²SCAN_gap_without_the_coupling_eV": 1.69, "r²SCAN_gap_with_the_coupling_eV": 1.65, "valence_top_at": "zone-boundary point k = (0, 0, 1.5)", "conduction_bottom_at": "Γ", "valence_spin_splitting_meV": 0, "valence_spin_splitting_coefficient_α_eV_Å": 0, "conduction_spin_splitting_meV": 0, "conduction_spin_splitting_coefficient_α_eV_Å": 0}, "structure": {"cell": {"a": 3.775, "c": 22.363}, "sites": [["Ag", "3a", 0, 0, 0], ["Sc", "3b", 0, 0, 0.5], ["S", "6c", 0, 0, 0.105]], "relaxed_in": "r²SCAN", "starting_structure": "a calculated one from the Alexandria database"}, "ground_state": {"method": "r²SCAN", "program": "dft", "energy_above_hull_meV_per_atom": 21, "magnetic_order": "none"}, "notes_on_the_results": {"notes": ["Without the coupling, neither edge is a threefold level that lies clear of the other bands, so no split-off energy is given.", "The remaining notes are on the crystal's structure and ground state.", "The crystal lies 21 meV per atom above another structure of this formula, one from Alexandria in space group C2."]}, "run_times": {"this_property": ["r²SCAN+SOC single point with band energies (4 atoms, 100 k-points, with a search for the band edges over many further k-points): 6 s on 16 vCPUs (AMD EPYC)."]}}